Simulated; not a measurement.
{"formula": "FeBO3", "space_group": "R-3c", "property": "relaxed structure and ground state", "method": {"name": "PBE+U (U = 3.5 eV on Fe)", "program": "dft", "in_general": "The crystal is relaxed with density functional theory in a plane-wave PAW code, using PBE+U, with spin. That is PBE, a GGA functional, with Dudarev's U of 2.4 eV on V, 2.8 eV on Cr, 3.9 eV on Mn, 3.5 eV on Fe, 3.32 eV on Co, 6.2 eV on Ni, 4.38 eV on Mo and 6.2 eV on W. DFT starts from a learned potential's guess (PET-MAD or PET-OMat) where that lies near the starting structure, and from the starting structure too where the guess goes far. A few collinear magnetic orders are tried wherever a moment survives, and the relaxation keeps the starting symmetry unless such an order, or an order of the orbitals, lowers it. All this is at 0 K, for perfectly ordered crystals, without zero-point energy, spin–orbit coupling or long-range dispersion forces. Each U acts on the metal's d orbitals, made orthogonal to its neighbours' orbitals. The values are those that Wang et al. use (2021, Sci. Rep. 11, 15496), but we refitted V's, Cr's and Fe's to measured enthalpies, since theirs act on other orbitals and are too strong on these. With a U the d electrons can settle in several states, so the DFT code searches for the lowest within the cell. Where its orbitals have less symmetry than the crystal, the atoms are free to follow.", "caveats": ["The reference energies of O₂, F₂, Cl₂ and each metal with a U, and most values of U, were fitted to measured formation enthalpies, which may have included this crystal's."]}, "values": {"volume_Å3_per_atom": 9.31, "density_g_per_cm3": 4.09, "formation_energy_eV_per_atom": -2.171, "band_gap_eV": 1.99, "least_direct_gap_eV": 2.01, "magnetic_order": "antiferromagnetic", "net_spin_moment_μB_per_formula_unit": 0.0, "largest_atomic_spin_moment_μB": 3.96}, "structure": {"cell": {"a": 4.678, "c": 14.742}, "sites": [["Fe", "6b", 0, 0, 0], ["B", "6a", 0, 0, 0.25], ["O", "18e", 0.2962, 0, 0.25]], "relaxed_in": "PBE+U (U = 3.5 eV on Fe)", "starting_structure": "a measured one from the Crystallography Open Database", "before_relaxation": {"space_group": "R-3c", "cell": {"a": 4.626, "c": 14.493}, "sites": [["Fe", "6b", 0, 0, 0], ["B", "6a", 0, 0, 0.25], ["O", "18e", 0.2981, 0, 0.25]]}}, "measured": ["Measured at an unlisted temperature: a = 4.626 Å and c = 14.493 Å (Diehl, Solid State Communications, 1975; COD 1511131). The relaxed volume is 4.0% larger. In the measured cell, the relaxed fractional coordinates put every atom within 0.01 Å of its measured place."], "notes_on_the_results": {"notes": ["Relaxed FeBO₃: space group R-3c, 10 atoms in the primitive cell, 9.31 Å³ per atom, 4.09 g/cm³", "Neighbours: Fe has 6 O at 2.06 Å [FeO₆ octahedron]. B has 3 O at 1.39 Å. O has 1 B at 1.39 Å and 2 Fe at 2.06 Å. The shortest Fe–Fe distance is 3.65 Å.", "Formation energy: −2.171 eV per atom, from Fe's fitted energy, α-rhombohedral B (space group R-3m) and O₂'s fitted energy.", "Magnetism: antiferromagnetic, with no net moment. Spins are opposed in all of the Fe–Fe pairs at 3.65 Å and in none at 4.68 Å. The spins form alternating (001) layers, 2.5 Å apart. The moments within atomic spheres, whose radii are about 0.4 of each atom's shortest bond and so grow with it, are Fe ±3.96 μB.", "This is the lowest state found from seven collinear starts. On the structure relaxed from parallel spins, rougher runs with fewer k-points give the states these energies in meV per Fe, by the share of Fe–Fe pairs that are opposed: this order (all at 3.66 Å and none at 4.69 Å), −136; 2/3 at 3.66 Å and 2/3 at 4.69 Å, −90; half at 3.66 Å and 2/3 at 4.69 Å, −76; half at 3.66 Å and none at 4.69 Å, −72; parallel, 0. With each relaxed and with the full k-points, this state lies 138 meV per Fe below parallel spins. The list leaves out further states, from −58 up.", "Occupations of the d shells' natural orbitals, out of 1 for each spin, with U = 3.5 eV on Fe: Fe, majority 1.00 × 3, 0.99 × 2 and minority 0.28 × 2, 0.10, 0.07 × 2.", "Band gap (PBE+U): 1.99 eV, indirect, from the zone-boundary point k = (0.5, 0, 0.5) to the zone-boundary point k = (0, 0.5, 1). The least direct gap is 2.01 eV, at the zone-boundary point k = (0.5, 0, 0.5). Here k is in the reciprocal axes of the conventional cell."]}, "run_times": {"this_calculation": ["PBE+U single point, 13 runs: from 4 s (10 atoms, 108 k-points, light settings) to 21 s (10 atoms, 100 k-points, spin-polarised) on 4 vCPUs, summing to 1.8 min.", "PBE+U relaxation, 2 runs (10 atoms, 100 k-points, spin-polarised, 6 steps): 6 to 10 s each on 4 vCPUs (Intel Xeon).", "PBE+U single point with band energies (10 atoms, 448 k-points, bands at 139 k-points, spin-polarised): 15 s on 16 vCPUs (AMD EPYC).", "PBE+U single point with band energies (10 atoms, 448 k-points, bands at 58 k-points, spin-polarised): 12 s on 4 vCPUs (Intel Xeon).", "Together these used 13 vCPU-minutes."]}}